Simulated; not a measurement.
{"formula": "Li14P2O3N6", "space_group": "P-3", "property": "elastic stiffness", "method": {"name": "r²SCAN, from the stresses under strains of about 1% with the atoms relaxed, at 0 K", "program": "dft", "known_error": "In our tests of r²SCAN on semiconductors and insulators without moments, the bulk modulus was typically 6% from the measured one (167 crystals), and the shear modulus 4%, mostly too high (57)."}, "notes": ["The constants are the independent ones, in Voigt's notation, with x along a and y in the plane of a and b.", "The first three moduli are a polycrystal's, as Hill's means of Reuss's and Voigt's bounds, and they give the sound speeds and the Debye temperature. The hydrostatic bulk modulus is a single crystal's, in the limit of zero pressure. The minimum conductivity is Cahill's estimate of what vibrations alone would carry in the same solid fully disordered, at high temperature, and isn't the crystal's.", "An elastically stable crystal can still have unstable vibrations.", "The remaining notes are on the crystal's structure and ground state.", "The gap in r²SCAN is typically 20 to 30% too narrow, by our tests."], "structure": {"cell": {"a": 5.633, "c": 7.966}, "sites": [["Li", "2c", 0, 0, 0.2503], ["Li", "6g", 0.0452, 0.3526, 0.0893], ["Li", "6g", 0.0809, 0.7035, 0.4087], ["P", "2d", "1/3", "2/3", 0.7274], ["O", "1a", 0, 0, 0], ["O", "2d", "1/3", "2/3", 0.9472], ["N", "6g", 0.0698, 0.694, 0.6748]], "relaxed_in": "r²SCAN", "starting_structure": "a calculated one from the Materials Project"}, "values": {"bulk_modulus_GPa": 88.9, "shear_modulus_GPa": 74.5, "young_modulus_GPa": 175, "poisson_ratio": 0.17, "elastically_stable": true, "elastic_constants_GPa": {"C11": 194, "C12": 34.6, "C13": 43.9, "C33": 168, "C44": 75.9, "C14": 3.6, "C15": -8.5}, "density_g_per_cm3": 2.21, "hydrostatic_bulk_modulus_GPa": 88.8, "bulk_modulus_bounds_GPa": [88.8, 89.0], "shear_modulus_bounds_GPa": [73.9, 75.2], "universal_anisotropy_index": 0.09, "bulk_over_shear_modulus": 1.19, "young_moduli_along_x_y_z_GPa": [178, 178, 151], "linear_compressibilities_along_x_y_z_per_TPa": [3.6, 3.6, 4.07], "longitudinal_sound_speed_km_per_s": 9.23, "transverse_sound_speed_km_per_s": 5.81, "mean_sound_speed_km_per_s": 6.39, "debye_temperature_K": 924, "minimum_lattice_thermal_conductivity_W_per_m_K": 2.7}, "ground_state": {"method": "r²SCAN", "program": "dft", "energy_above_hull_meV_per_atom": 0, "magnetic_order": "none"}, "run_times": {"this_property": ["r²SCAN relaxation in a fixed cell for the elastic constants, 5 runs (25 atoms, 81 k-points): from 6 s (2 steps) to 15 s (5 steps) on 16 vCPUs (AMD EPYC), summing to 63 s."]}}